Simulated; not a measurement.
{"material": "amorphous Sc₀.₆Zr₀.₄O₁.₄₆N₀.₁₆ on GaN", "family": "amorphous insulators on GaN and silicon carbide", "design": {"channel": "GaN", "host": "Sc", "guest": "Zr", "share": 0.4, "nitrogen": 0.1}, "what": "one periodic stack of amorphous Sc₀.₆Zr₀.₄O₁.₄₆N₀.₁₆ and GaN(0001), with two interfaces", "formula": "Ga120Sc26Zr17H18N128O70", "method": "Quenched from the melt with the learned potential PET-MAD, and partly relaxed in r²SCAN with the channel's inner planes held. The barriers use this stack's line-up, HSE06 edges for the channel, and dielectric-dependent PBE0 edges for the vibrating glass. The channel is two mirrored halves, whose backs are capped with hydrogen and face each other across a gap.", "check_against_measurements": {"summary": "Barriers for holes were compared with 18 photoemission values from three groups, mostly of simple oxides on GaN. A change of insulator within one group's values was 0.63 eV off, against 1.03 eV for predicting no change, but among the metal oxides alone it was hardly better than predicting no change. Barriers for electrons failed the same check (1.6 eV off, no better than no change), and oxynitrides, the interface's own dipole and the other properties are unchecked.", "properties": {"barrier for holes": {"bar": "missed, with an error in a change of 0.63 eV, where 0.5 was allowed and predicting no change gives 1.03", "least_change_taken_as_resolved": "0.65 eV"}}, "failed": {"barrier for electrons": "an error in a change of 1.63 eV, against a bar of 0.50 and 1.60 for predicting no change"}}, "known_limit": "Against 12 measured cases on GaN and SiC, ten of this method's conduction edges were within about 0.8 eV, as often high as low. MgO's was about 3 eV too low, and that of an oxide of Al and Ti 1.5 eV too high. So a change in the barrier for electrons between insulators was no better than predicting none.", "caveats": ["By our own rule, a cell is partly crystallised if its cations' strongest Bragg peak is over half a perfect crystal's. Glassy ones have 0.15 to 0.4 of it, and some lie between.", "The hybrid's gaps of these glasses can miss those of real films by about 2 eV either way. Silica's is 9.9 eV against a measured 8.9 (Afanas'ev and Stesmans, 2000), and MgO's barriers on GaN are 2.3 eV for holes and 0.1 for electrons, against a measured 1.2 and 2.8 (Supardan and colleagues, 2019)."], "quench_ps": 13.8, "partly_crystallised": false, "strongest_bragg_peak_of_the_cations": 0.399, "barriers_ev": {"electrons": 1.565, "holes": 0.037}, "r2scan_gap_at_one_k_point_ev": 1.56, "largest_force_left_ev_angstrom": 0.185, "structure_from_learned_potential": {"lattice_angstrom": [[9.567, 5.524, 0.0], [-9.567, 5.524, 0.0], [0.0, 0.0, 45.122]], "sites_fractional": [["Ga", 0.9955, 0.4963, 0.6189], ["Ga", 0.1635, 0.8295, 0.6197], ["Ga", 0.9985, 0.0001, 0.614], ["Ga", 0.1625, 0.3344, 0.6252], ["Ga", 0.3337, 0.6679, 0.6144], ["Ga", 0.3315, 0.166, 0.6216], ["Ga", 0.4969, 0.4968, 0.6246], ["Ga", 0.6661, 0.8331, 0.624], ["Ga", 0.5052, 0.0099, 0.6262], ["Ga", 0.6689, 0.3375, 0.6204], ["Ga", 0.827, 0.6626, 0.6212], ["Ga", 0.8354, 0.1697, 0.6219], ["N", 0.1658, 0.665, 0.6059], ["N", 0.3333, 0.9991, 0.6084], ["N", 0.1654, 0.1698, 0.608], ["N", 0.3311, 0.4979, 0.6087], ["N", 0.5015, 0.8388, 0.6095], ["N", 0.4965, 0.3333, 0.6079], ["N", 0.6602, 0.6652, 0.6084], ["N", 0.8297, 0.9979, 0.6076], ["N", 0.6684, 0.1681, 0.6077], ["N", 0.8327, 0.5029, 0.6055], ["N", 0.9965, 0.8315, 0.6069], ["N", 0.0018, 0.3318, 0.6067], ["Ga", 0.1654, 0.6661, 0.5626], ["Ga", 0.3347, 0.0005, 0.5648], ["Ga", 0.1684, 0.1691, 0.5637], ["Ga", 0.3333, 0.4975, 0.5642], ["Ga", 0.5023, 0.8367, 0.5644], ["Ga", 0.5, 0.3338, 0.5645], ["Ga", 0.6652, 0.6661, 0.5649], ["Ga", 0.831, 0.9998, 0.5636], ["Ga", 0.6666, 0.1668, 0.5646], ["Ga", 0.8327, 0.5, 0.5632], ["Ga", 0.9991, 0.8315, 0.563], ["Ga", 0.0005, 0.3325, 0.564], ["N", 0.0, 0.5, 0.5501], ["N", 0.1667, 0.8333, 0.5501], ["N", 0.0, 0.0, 0.5501], ["N", 0.1667, 0.3333, 0.5501], ["N", 0.3333, 0.6667, 0.5501], ["N", 0.3333, 0.1667, 0.5501], ["N", 0.5, 0.5, 0.5501], ["N", 0.6667, 0.8333, 0.5501], ["N", 0.5, 0.0, 0.5501], ["N", 0.6667, 0.3333, 0.5501], ["N", 0.8333, 0.6667, 0.5501], ["N", 0.8333, 0.1667, 0.5501], ["Ga", 0.0, 0.5, 0.5067], ["Ga", 0.1667, 0.8333, 0.5067], ["Ga", 0.0, 0.0, 0.5067], ["Ga", 0.1667, 0.3333, 0.5067], ["Ga", 0.3333, 0.6667, 0.5067], ["Ga", 0.3333, 0.1667, 0.5067], ["Ga", 0.5, 0.5, 0.5067], ["Ga", 0.6667, 0.8333, 0.5067], ["Ga", 0.5, 0.0, 0.5067], ["Ga", 0.6667, 0.3333, 0.5067], ["Ga", 0.8333, 0.6667, 0.5067], ["Ga", 0.8333, 0.1667, 0.5067], ["N", 0.1667, 0.6667, 0.4925], ["N", 0.3333, 1.0, 0.4925], ["N", 0.1667, 0.1667, 0.4925], ["N", 0.3333, 0.5, 0.4925], ["N", 0.5, 0.8333, 0.4925], ["N", 0.5, 0.3333, 0.4925], ["N", 0.6667, 0.6667, 0.4925], ["N", 0.8333, 1.0, 0.4925], ["N", 0.6667, 0.1667, 0.4925], ["N", 0.8333, 0.5, 0.4925], ["N", 0.0, 0.8333, 0.4925], ["N", 1.0, 0.3333, 0.4925], ["Ga", 0.1667, 0.6667, 0.4491], ["Ga", 0.3333, 1.0, 0.4491], ["Ga", 0.1667, 0.1667, 0.4491], ["Ga", 0.3333, 0.5, 0.4491], ["Ga", 0.5, 0.8333, 0.4491], ["Ga", 0.5, 0.3333, 0.4491], ["Ga", 0.6667, 0.6667, 0.4491], ["Ga", 0.8333, 1.0, 0.4491], ["Ga", 0.6667, 0.1667, 0.4491], ["Ga", 0.8333, 0.5, 0.4491], ["Ga", 0.0, 0.8333, 0.4491], ["Ga", 1.0, 0.3333, 0.4491], ["N", 0.0, 0.5, 0.435], ["N", 0.1667, 0.8333, 0.435], ["N", 0.0, 0.0, 0.435], ["N", 0.1667, 0.3333, 0.435], ["N", 0.3333, 0.6667, 0.435], ["N", 0.3333, 0.1667, 0.435], ["N", 0.5, 0.5, 0.435], ["N", 0.6667, 0.8333, 0.435], ["N", 0.5, 0.0, 0.435], ["N", 0.6667, 0.3333, 0.435], ["N", 0.8333, 0.6667, 0.435], ["N", 0.8333, 0.1667, 0.435], ["Ga", 0.0, 0.5, 0.3916], ["Ga", 0.1667, 0.8333, 0.3916], ["Ga", 0.0, 0.0, 0.3916], ["Ga", 0.1667, 0.3333, 0.3916], ["Ga", 0.3333, 0.6667, 0.3916], ["Ga", 0.3333, 0.1667, 0.3916], ["Ga", 0.5, 0.5, 0.3916], ["Ga", 0.6667, 0.8333, 0.3916], ["Ga", 0.5, 0.0, 0.3916], ["Ga", 0.6667, 0.3333, 0.3916], ["Ga", 0.8333, 0.6667, 0.3916], ["Ga", 0.8333, 0.1667, 0.3916], ["N", 0.1667, 0.6667, 0.3774], ["N", 0.3333, 1.0, 0.3774], ["N", 0.1667, 0.1667, 0.3774], ["N", 0.3333, 0.5, 0.3774], ["N", 0.5, 0.8333, 0.3774], ["N", 0.5, 0.3333, 0.3774], ["N", 0.6667, 0.6667, 0.3774], ["N", 0.8333, 1.0, 0.3774], ["N", 0.6667, 0.1667, 0.3774], ["N", 0.8333, 0.5, 0.3774], ["N", 0.0, 0.8333, 0.3774], ["N", 1.0, 0.3333, 0.3774], ["H", 0.3333, 1.0, 0.3548], ["H", 0.1667, 0.1667, 0.3548], ["H", 0.3333, 0.5, 0.3548], ["H", 0.5, 0.8333, 0.3548], ["H", 0.6667, 0.6667, 0.3548], ["H", 0.6667, 0.1667, 0.3548], ["H", 0.8333, 0.5, 0.3548], ["H", 0.0, 0.8333, 0.3548], ["H", 1.0, 0.3333, 0.3548], ["Ga", 0.0023, 0.5029, 0.9992], ["Ga", 0.167, 0.833, 0.9986], ["Ga", 0.0026, 0.0032, 0.0006], ["Ga", 0.169, 0.3352, 0.9997], ["Ga", 0.3355, 0.668, 0.0003], ["Ga", 0.3357, 0.1673, 0.0011], ["Ga", 0.5013, 0.5025, 0.0012], ["Ga", 0.6694, 0.8369, 0.9991], ["Ga", 0.5034, 0.9998, 0.9998], ["Ga", 0.6691, 0.3333, 0.0009], ["Ga", 0.8368, 0.6697, 0.9999], ["Ga", 0.8355, 0.168, 0.999], ["N", 0.1676, 0.6681, 0.0136], ["N", 0.3344, 0.9987, 0.0135], ["N", 0.1697, 0.1694, 0.0143], ["N", 0.3347, 0.501, 0.0149], ["N", 0.5014, 0.834, 0.0145], ["N", 0.5024, 0.3349, 0.0143], ["N", 0.6697, 0.669, 0.0141], ["N", 0.8362, 0.0034, 0.0143], ["N", 0.6691, 0.1676, 0.0145], ["N", 0.8359, 0.5021, 0.0137], ["N", 0.0022, 0.8347, 0.0142], ["N", 0.0016, 0.3359, 0.0133], ["Ga", 0.1668, 0.667, 0.0572], ["Ga", 0.3334, 0.9992, 0.0572], ["Ga", 0.1669, 0.1671, 0.0576], ["Ga", 0.3333, 0.5, 0.0577], ["Ga", 0.5004, 0.8334, 0.0574], ["Ga", 0.5005, 0.3337, 0.0577], ["Ga", 0.6674, 0.6675, 0.0574], ["Ga", 0.8336, 0.0006, 0.0573], ["Ga", 0.6672, 0.1665, 0.0575], ["Ga", 0.834, 0.5006, 0.0573], ["Ga", 0.0005, 0.8334, 0.0574], ["Ga", 0.0001, 0.3335, 0.057], ["N", 0.0, 0.5, 0.0717], ["N", 0.1667, 0.8333, 0.0717], ["N", 0.0, 0.0, 0.0717], ["N", 0.1667, 0.3333, 0.0717], ["N", 0.3333, 0.6667, 0.0717], ["N", 0.3333, 0.1667, 0.0717], ["N", 0.5, 0.5, 0.0717], ["N", 0.6667, 0.8333, 0.0717], ["N", 0.5, 0.0, 0.0717], ["N", 0.6667, 0.3333, 0.0717], ["N", 0.8333, 0.6667, 0.0717], ["N", 0.8333, 0.1667, 0.0717], ["Ga", 0.0, 0.5, 0.1151], ["Ga", 0.1667, 0.8333, 0.1151], ["Ga", 0.0, 0.0, 0.1151], ["Ga", 0.1667, 0.3333, 0.1151], ["Ga", 0.3333, 0.6667, 0.1151], ["Ga", 0.3333, 0.1667, 0.1151], ["Ga", 0.5, 0.5, 0.1151], ["Ga", 0.6667, 0.8333, 0.1151], ["Ga", 0.5, 0.0, 0.1151], ["Ga", 0.6667, 0.3333, 0.1151], ["Ga", 0.8333, 0.6667, 0.1151], ["Ga", 0.8333, 0.1667, 0.1151], ["N", 0.1667, 0.6667, 0.1293], ["N", 0.3333, 1.0, 0.1293], ["N", 0.1667, 0.1667, 0.1293], ["N", 0.3333, 0.5, 0.1293], ["N", 0.5, 0.8333, 0.1293], ["N", 0.5, 0.3333, 0.1293], ["N", 0.6667, 0.6667, 0.1293], ["N", 0.8333, 1.0, 0.1293], ["N", 0.6667, 0.1667, 0.1293], ["N", 0.8333, 0.5, 0.1293], ["N", 0.0, 0.8333, 0.1293], ["N", 1.0, 0.3333, 0.1293], ["Ga", 0.1667, 0.6667, 0.1727], ["Ga", 0.3333, 1.0, 0.1727], ["Ga", 0.1667, 0.1667, 0.1727], ["Ga", 0.3333, 0.5, 0.1727], ["Ga", 0.5, 0.8333, 0.1727], ["Ga", 0.5, 0.3333, 0.1727], ["Ga", 0.6667, 0.6667, 0.1727], ["Ga", 0.8333, 1.0, 0.1727], ["Ga", 0.6667, 0.1667, 0.1727], ["Ga", 0.8333, 0.5, 0.1727], ["Ga", 0.0, 0.8333, 0.1727], ["Ga", 1.0, 0.3333, 0.1727], ["N", 0.0, 0.5, 0.1869], ["N", 0.1667, 0.8333, 0.1869], ["N", 0.0, 0.0, 0.1869], ["N", 0.1667, 0.3333, 0.1869], ["N", 0.3333, 0.6667, 0.1869], ["N", 0.3333, 0.1667, 0.1869], ["N", 0.5, 0.5, 0.1869], ["N", 0.6667, 0.8333, 0.1869], ["N", 0.5, 0.0, 0.1869], ["N", 0.6667, 0.3333, 0.1869], ["N", 0.8333, 0.6667, 0.1869], ["N", 0.8333, 0.1667, 0.1869], ["Ga", 0.0, 0.5, 0.2302], ["Ga", 0.1667, 0.8333, 0.2302], ["Ga", 0.0, 0.0, 0.2302], ["Ga", 0.1667, 0.3333, 0.2302], ["Ga", 0.3333, 0.6667, 0.2302], ["Ga", 0.3333, 0.1667, 0.2302], ["Ga", 0.5, 0.5, 0.2302], ["Ga", 0.6667, 0.8333, 0.2302], ["Ga", 0.5, 0.0, 0.2302], ["Ga", 0.6667, 0.3333, 0.2302], ["Ga", 0.8333, 0.6667, 0.2302], ["Ga", 0.8333, 0.1667, 0.2302], ["N", 0.1667, 0.6667, 0.2444], ["N", 0.3333, 1.0, 0.2444], ["N", 0.1667, 0.1667, 0.2444], ["N", 0.3333, 0.5, 0.2444], ["N", 0.5, 0.8333, 0.2444], ["N", 0.5, 0.3333, 0.2444], ["N", 0.6667, 0.6667, 0.2444], ["N", 0.8333, 1.0, 0.2444], ["N", 0.6667, 0.1667, 0.2444], ["N", 0.8333, 0.5, 0.2444], ["N", 0.0, 0.8333, 0.2444], ["N", 1.0, 0.3333, 0.2444], ["H", 0.3333, 1.0, 0.267], ["H", 0.1667, 0.1667, 0.267], ["H", 0.3333, 0.5, 0.267], ["H", 0.5, 0.8333, 0.267], ["H", 0.6667, 0.6667, 0.267], ["H", 0.6667, 0.1667, 0.267], ["H", 0.8333, 0.5, 0.267], ["H", 0.0, 0.8333, 0.267], ["H", 1.0, 0.3333, 0.267], ["Sc", 0.4647, 0.5553, 0.7621], ["Zr", 0.3659, 0.1858, 0.7562], ["O", 0.7164, 0.8699, 0.8322], ["N", 0.2052, 0.9834, 0.7774], ["O", 0.4853, 0.4946, 0.6658], ["O", 0.6791, 0.6762, 0.9115], ["O", 0.1994, 0.1676, 0.905], ["O", 0.8536, 0.3912, 0.762], ["O", 0.8289, 0.1742, 0.9578], ["O", 0.4851, 0.3911, 0.7715], ["O", 0.0106, 0.9985, 0.9597], ["Sc", 0.843, 0.3323, 0.9329], ["O", 0.0251, 0.075, 0.8431], ["Zr", 0.8423, 0.7553, 0.8079], ["O", 0.7548, 0.2172, 0.7118], ["O", 0.1806, 0.3457, 0.9589], ["Zr", 0.3857, 0.8701, 0.8793], ["O", 0.855, 0.1682, 0.6621], ["O", 0.0363, 0.5451, 0.7117], ["O", 0.1742, 0.6572, 0.9082], ["O", 0.5764, 0.5668, 0.8585], ["O", 0.1678, 0.4431, 0.8485], ["Sc", 0.8542, 0.4483, 0.8048], ["O", 0.2141, 0.1952, 0.7272], ["O", 0.496, 0.3268, 0.9133], ["Zr", 0.184, 0.0751, 0.8165], ["O", 0.4629, 0.7297, 0.8548], ["Sc", 0.5068, 0.1619, 0.9356], ["Zr", 0.5074, 0.0849, 0.8102], ["N", 0.3421, 0.5036, 0.9085], ["Zr", 0.7311, 0.1746, 0.7596], ["Zr", 0.4129, 0.8952, 0.7516], ["Sc", 0.9853, 0.1573, 0.8814], ["O", 0.0761, 0.5316, 0.8017], ["O", 0.4014, 0.5389, 0.8097], ["Sc", 0.7133, 0.2266, 0.8634], ["O", 0.4066, 0.1921, 0.8068], ["O", 0.8247, 0.9706, 0.9006], ["Sc", 0.171, 0.0097, 0.9364], ["Zr", 0.0118, 0.6746, 0.9271], ["N", 0.5236, 0.1186, 0.7613], ["N", 0.6738, 0.8443, 0.9577], ["O", 0.5317, 0.0229, 0.8537], ["O", 0.6556, 0.7041, 0.7856], ["O", 0.8128, 0.4906, 0.9118], ["O", 0.196, 0.2279, 0.7876], ["Sc", 0.1775, 0.5006, 0.9341], ["O", 0.9035, 0.9398, 0.7815], ["O", 0.3615, 0.0144, 0.9057], ["O", 0.9564, 0.7693, 0.7136], ["O", 0.5796, 0.3081, 0.8552], ["Zr", 0.0964, 0.8311, 0.7455], ["O", 0.1639, 0.3358, 0.6663], ["Sc", 0.0393, 0.1587, 0.7503], ["O", 0.4721, 0.7439, 0.7636], ["Zr", 0.1802, 0.3947, 0.8042], ["Zr", 0.7075, 0.864, 0.7524], ["O", 0.6762, 0.3581, 0.6602], ["O", 0.0539, 0.8501, 0.8235], ["O", 0.6127, 0.6723, 0.7258], ["Zr", 0.1687, 0.7571, 0.8062], ["O", 0.6748, 0.8381, 0.6652], ["O", 0.5298, 0.841, 0.9049], ["O", 0.713, 0.2351, 0.8085], ["Sc", 0.9811, 0.6528, 0.6831], ["O", 0.3391, 0.1656, 0.9594], ["Zr", 0.0633, 0.4896, 0.7512], ["O", 0.193, 0.7181, 0.759], ["O", 0.1486, 0.8049, 0.6599], ["N", 0.2903, 0.9403, 0.7226], ["N", 0.6785, 0.9901, 0.7849], ["O", 0.5017, 0.5027, 0.9594], ["O", 0.2575, 0.023, 0.8539], ["O", 0.9836, 0.6636, 0.8784], ["O", 0.8548, 0.0192, 0.7254], ["O", 0.9585, 0.6876, 0.7821], ["Sc", 0.8561, 0.0695, 0.8151], ["O", 0.5906, 0.9423, 0.7265], ["Sc", 0.3271, 0.3343, 0.9338], ["Zr", 0.6698, 0.7869, 0.874], ["O", 0.6781, 0.1782, 0.9085], ["Sc", 0.0649, 0.532, 0.8704], ["Sc", 0.3028, 0.9718, 0.68], ["O", 0.3343, 0.6531, 0.9597], ["Sc", 0.6739, 0.0044, 0.9345], ["N", 0.5133, 0.0379, 0.6679], ["Sc", 0.513, 0.4061, 0.8196], ["Sc", 0.316, 0.2992, 0.6893], ["Sc", 0.6619, 0.4979, 0.9361], ["Sc", 0.658, 0.661, 0.6844], ["O", 0.6696, 0.3346, 0.9592], ["O", 0.9714, 0.2406, 0.7864], ["O", 0.2411, 0.4774, 0.7629], ["Zr", 0.5245, 0.7851, 0.8091], ["O", 0.7372, 0.5357, 0.8178], ["O", 0.9867, 0.4907, 0.6585], ["O", 0.8502, 0.1622, 0.8541], ["O", 0.0131, 0.8566, 0.9123], ["O", 0.836, 0.7564, 0.8562], ["O", 0.8679, 0.4307, 0.8512], ["Zr", 0.5978, 0.2268, 0.6917], ["Sc", 0.8406, 0.8479, 0.9369], ["Sc", 0.7646, 0.5397, 0.8663], ["O", 0.3318, 0.3164, 0.8474], ["O", 0.3069, 0.1506, 0.6625], ["Sc", 0.499, 0.6752, 0.9367], ["O", 0.032, 0.3124, 0.7276], ["N", 0.3879, 0.8701, 0.801], ["Sc", 0.0485, 0.8608, 0.8678], ["O", 0.0036, 0.3595, 0.9032], ["O", 0.1499, 0.8287, 0.9572], ["O", 0.8403, 0.6685, 0.9576], ["O", 0.5235, 0.0168, 0.959], ["O", 0.2198, 0.7431, 0.8509], ["Sc", 0.3781, 0.2001, 0.8769], ["Zr", 0.3677, 0.5081, 0.8645], ["Sc", 0.7186, 0.0187, 0.6914], ["O", 0.8181, 0.6583, 0.6616], ["O", 0.0029, 0.5082, 0.9566], ["O", 0.4691, 0.2771, 0.7132], ["Sc", 0.9898, 0.3476, 0.6864]]}, "structure_after_r2scan": {"lattice_angstrom": [[9.567, 5.524, 0.0], [-9.567, 5.524, 0.0], [0.0, 0.0, 45.122]], "sites_fractional": [["Ga", 0.9962, 0.4982, 0.6192], ["Ga", 0.1666, 0.8327, 0.6214], ["Ga", 0.9997, 0.0012, 0.6152], ["Ga", 0.1622, 0.3349, 0.6245], ["Ga", 0.3332, 0.6684, 0.6153], ["Ga", 0.3272, 0.1641, 0.6219], ["Ga", 0.4972, 0.497, 0.6249], ["Ga", 0.6666, 0.8335, 0.6249], ["Ga", 0.5021, 0.0099, 0.6265], ["Ga", 0.6694, 0.3376, 0.6211], ["Ga", 0.8281, 0.663, 0.622], ["Ga", 0.8343, 0.1694, 0.6229], ["N", 0.1668, 0.6678, 0.6063], ["N", 0.3327, 0.0003, 0.608], ["N", 0.164, 0.1709, 0.607], ["N", 0.332, 0.4993, 0.6086], ["N", 0.5017, 0.8389, 0.6099], ["N", 0.4958, 0.3322, 0.6085], ["N", 0.6611, 0.6657, 0.6088], ["N", 0.8302, 0.9985, 0.6082], ["N", 0.668, 0.1682, 0.6079], ["N", 0.8327, 0.5034, 0.6056], ["N", 0.998, 0.8324, 0.6076], ["N", 1.0, 0.332, 0.607], ["Ga", 0.1656, 0.6668, 0.5632], ["Ga", 0.3344, 0.0005, 0.565], ["Ga", 0.1679, 0.169, 0.5637], ["Ga", 0.3333, 0.498, 0.5645], ["Ga", 0.5023, 0.8368, 0.5649], ["Ga", 0.4998, 0.3335, 0.5651], ["Ga", 0.6654, 0.6662, 0.5654], ["Ga", 0.8313, 0.0001, 0.5642], ["Ga", 0.6667, 0.1669, 0.5651], ["Ga", 0.8326, 0.5001, 0.5636], ["Ga", 0.9995, 0.8315, 0.5638], ["Ga", 0.0001, 0.3324, 0.5644], ["N", 0.0, 0.5, 0.5501], ["N", 0.1667, 0.8333, 0.5501], ["N", 0.0, 0.0, 0.5501], ["N", 0.1667, 0.3333, 0.5501], ["N", 0.3333, 0.6667, 0.5501], ["N", 0.3333, 0.1667, 0.5501], ["N", 0.5, 0.5, 0.5501], ["N", 0.6667, 0.8333, 0.5501], ["N", 0.5, 0.0, 0.5501], ["N", 0.6667, 0.3333, 0.5501], ["N", 0.8333, 0.6667, 0.5501], ["N", 0.8333, 0.1667, 0.5501], ["Ga", 0.0, 0.5, 0.5067], ["Ga", 0.1667, 0.8333, 0.5067], ["Ga", 0.0, 0.0, 0.5067], ["Ga", 0.1667, 0.3333, 0.5067], ["Ga", 0.3333, 0.6667, 0.5067], ["Ga", 0.3333, 0.1667, 0.5067], ["Ga", 0.5, 0.5, 0.5067], ["Ga", 0.6667, 0.8333, 0.5067], ["Ga", 0.5, 0.0, 0.5067], ["Ga", 0.6667, 0.3333, 0.5067], ["Ga", 0.8333, 0.6667, 0.5067], ["Ga", 0.8333, 0.1667, 0.5067], ["N", 0.1667, 0.6667, 0.4925], ["N", 0.3333, 1.0, 0.4925], ["N", 0.1667, 0.1667, 0.4925], ["N", 0.3333, 0.5, 0.4925], ["N", 0.5, 0.8333, 0.4925], ["N", 0.5, 0.3333, 0.4925], ["N", 0.6667, 0.6667, 0.4925], ["N", 0.8333, 1.0, 0.4925], ["N", 0.6667, 0.1667, 0.4925], ["N", 0.8333, 0.5, 0.4925], ["N", 0.0, 0.8333, 0.4925], ["N", 1.0, 0.3333, 0.4925], ["Ga", 0.1667, 0.6667, 0.4491], ["Ga", 0.3333, 1.0, 0.4491], ["Ga", 0.1667, 0.1667, 0.4491], ["Ga", 0.3333, 0.5, 0.4491], ["Ga", 0.5, 0.8333, 0.4491], ["Ga", 0.5, 0.3333, 0.4491], ["Ga", 0.6667, 0.6667, 0.4491], ["Ga", 0.8333, 1.0, 0.4491], ["Ga", 0.6667, 0.1667, 0.4491], ["Ga", 0.8333, 0.5, 0.4491], ["Ga", 0.0, 0.8333, 0.4491], ["Ga", 1.0, 0.3333, 0.4491], ["N", 0.0, 0.5, 0.435], ["N", 0.1667, 0.8333, 0.435], ["N", 0.0, 0.0, 0.435], ["N", 0.1667, 0.3333, 0.435], ["N", 0.3333, 0.6667, 0.435], ["N", 0.3333, 0.1667, 0.435], ["N", 0.5, 0.5, 0.435], ["N", 0.6667, 0.8333, 0.435], ["N", 0.5, 0.0, 0.435], ["N", 0.6667, 0.3333, 0.435], ["N", 0.8333, 0.6667, 0.435], ["N", 0.8333, 0.1667, 0.435], ["Ga", 0.0, 0.5, 0.3916], ["Ga", 0.1667, 0.8333, 0.3916], ["Ga", 0.0, 0.0, 0.3916], ["Ga", 0.1667, 0.3333, 0.3916], ["Ga", 0.3333, 0.6667, 0.3916], ["Ga", 0.3333, 0.1667, 0.3916], ["Ga", 0.5, 0.5, 0.3916], ["Ga", 0.6667, 0.8333, 0.3916], ["Ga", 0.5, 0.0, 0.3916], ["Ga", 0.6667, 0.3333, 0.3916], ["Ga", 0.8333, 0.6667, 0.3916], ["Ga", 0.8333, 0.1667, 0.3916], ["N", 0.1667, 0.6667, 0.3774], ["N", 0.3333, 1.0, 0.3774], ["N", 0.1667, 0.1667, 0.3774], ["N", 0.3333, 0.5, 0.3774], ["N", 0.5, 0.8333, 0.3774], ["N", 0.5, 0.3333, 0.3774], ["N", 0.6667, 0.6667, 0.3774], ["N", 0.8333, 1.0, 0.3774], ["N", 0.6667, 0.1667, 0.3774], ["N", 0.8333, 0.5, 0.3774], ["N", 0.0, 0.8333, 0.3774], ["N", 1.0, 0.3333, 0.3774], ["H", 0.3333, 1.0, 0.3548], ["H", 0.1667, 0.1667, 0.3548], ["H", 0.3333, 0.5, 0.3548], ["H", 0.5, 0.8333, 0.3548], ["H", 0.6667, 0.6667, 0.3548], ["H", 0.6667, 0.1667, 0.3548], ["H", 0.8333, 0.5, 0.3548], ["H", 0.0, 0.8333, 0.3548], ["H", 1.0, 0.3333, 0.3548], ["Ga", 0.002, 0.5002, 0.9992], ["Ga", 0.1663, 0.8302, 0.9987], ["Ga", 0.0022, 0.0003, 0.0006], ["Ga", 0.1694, 0.3326, 0.9998], ["Ga", 0.3356, 0.6654, 0.0005], ["Ga", 0.3357, 0.1646, 0.0009], ["Ga", 0.5012, 0.4994, 0.0012], ["Ga", 0.6695, 0.8344, 0.9994], ["Ga", 0.5036, 0.9977, 0.9997], ["Ga", 0.6686, 0.3304, 0.0006], ["Ga", 0.8365, 0.6668, 0.9998], ["Ga", 0.8352, 0.1655, 0.9991], ["N", 0.1676, 0.6656, 0.0136], ["N", 0.3343, 0.9962, 0.0134], ["N", 0.1698, 0.1665, 0.0143], ["N", 0.3351, 0.4985, 0.015], ["N", 0.5015, 0.8321, 0.0145], ["N", 0.5022, 0.3319, 0.0143], ["N", 0.6696, 0.666, 0.0142], ["N", 0.8366, 0.0016, 0.0144], ["N", 0.669, 0.1655, 0.0145], ["N", 0.8355, 0.4993, 0.0137], ["N", 0.0018, 0.8321, 0.0143], ["N", 0.0019, 0.3337, 0.0133], ["Ga", 0.1667, 0.6667, 0.0571], ["Ga", 0.3334, 0.9989, 0.057], ["Ga", 0.167, 0.1669, 0.0575], ["Ga", 0.3334, 0.4998, 0.0577], ["Ga", 0.5004, 0.8334, 0.0573], ["Ga", 0.5004, 0.3333, 0.0576], ["Ga", 0.6674, 0.6671, 0.0573], ["Ga", 0.8336, 0.0004, 0.0573], ["Ga", 0.6671, 0.1663, 0.0574], ["Ga", 0.8338, 0.5002, 0.0572], ["Ga", 0.0003, 0.8331, 0.0573], ["Ga", 0.0001, 0.3333, 0.0569], ["N", 0.0, 0.5, 0.0717], ["N", 0.1667, 0.8333, 0.0717], ["N", 0.0, 0.0, 0.0717], ["N", 0.1667, 0.3333, 0.0717], ["N", 0.3333, 0.6667, 0.0717], ["N", 0.3333, 0.1667, 0.0717], ["N", 0.5, 0.5, 0.0717], ["N", 0.6667, 0.8333, 0.0717], ["N", 0.5, 0.0, 0.0717], ["N", 0.6667, 0.3333, 0.0717], ["N", 0.8333, 0.6667, 0.0717], ["N", 0.8333, 0.1667, 0.0717], ["Ga", 0.0, 0.5, 0.1151], ["Ga", 0.1667, 0.8333, 0.1151], ["Ga", 0.0, 0.0, 0.1151], ["Ga", 0.1667, 0.3333, 0.1151], ["Ga", 0.3333, 0.6667, 0.1151], ["Ga", 0.3333, 0.1667, 0.1151], ["Ga", 0.5, 0.5, 0.1151], ["Ga", 0.6667, 0.8333, 0.1151], ["Ga", 0.5, 0.0, 0.1151], ["Ga", 0.6667, 0.3333, 0.1151], ["Ga", 0.8333, 0.6667, 0.1151], ["Ga", 0.8333, 0.1667, 0.1151], ["N", 0.1667, 0.6667, 0.1293], ["N", 0.3333, 1.0, 0.1293], ["N", 0.1667, 0.1667, 0.1293], ["N", 0.3333, 0.5, 0.1293], ["N", 0.5, 0.8333, 0.1293], ["N", 0.5, 0.3333, 0.1293], ["N", 0.6667, 0.6667, 0.1293], ["N", 0.8333, 1.0, 0.1293], ["N", 0.6667, 0.1667, 0.1293], ["N", 0.8333, 0.5, 0.1293], ["N", 0.0, 0.8333, 0.1293], ["N", 1.0, 0.3333, 0.1293], ["Ga", 0.1667, 0.6667, 0.1727], ["Ga", 0.3333, 1.0, 0.1727], ["Ga", 0.1667, 0.1667, 0.1727], ["Ga", 0.3333, 0.5, 0.1727], ["Ga", 0.5, 0.8333, 0.1727], ["Ga", 0.5, 0.3333, 0.1727], ["Ga", 0.6667, 0.6667, 0.1727], ["Ga", 0.8333, 1.0, 0.1727], ["Ga", 0.6667, 0.1667, 0.1727], ["Ga", 0.8333, 0.5, 0.1727], ["Ga", 0.0, 0.8333, 0.1727], ["Ga", 1.0, 0.3333, 0.1727], ["N", 0.0, 0.5, 0.1869], ["N", 0.1667, 0.8333, 0.1869], ["N", 0.0, 0.0, 0.1869], ["N", 0.1667, 0.3333, 0.1869], ["N", 0.3333, 0.6667, 0.1869], ["N", 0.3333, 0.1667, 0.1869], ["N", 0.5, 0.5, 0.1869], ["N", 0.6667, 0.8333, 0.1869], ["N", 0.5, 0.0, 0.1869], ["N", 0.6667, 0.3333, 0.1869], ["N", 0.8333, 0.6667, 0.1869], ["N", 0.8333, 0.1667, 0.1869], ["Ga", 0.0, 0.5, 0.2302], ["Ga", 0.1667, 0.8333, 0.2302], ["Ga", 0.0, 0.0, 0.2302], ["Ga", 0.1667, 0.3333, 0.2302], ["Ga", 0.3333, 0.6667, 0.2302], ["Ga", 0.3333, 0.1667, 0.2302], ["Ga", 0.5, 0.5, 0.2302], ["Ga", 0.6667, 0.8333, 0.2302], ["Ga", 0.5, 0.0, 0.2302], ["Ga", 0.6667, 0.3333, 0.2302], ["Ga", 0.8333, 0.6667, 0.2302], ["Ga", 0.8333, 0.1667, 0.2302], ["N", 0.1667, 0.6667, 0.2444], ["N", 0.3333, 1.0, 0.2444], ["N", 0.1667, 0.1667, 0.2444], ["N", 0.3333, 0.5, 0.2444], ["N", 0.5, 0.8333, 0.2444], ["N", 0.5, 0.3333, 0.2444], ["N", 0.6667, 0.6667, 0.2444], ["N", 0.8333, 1.0, 0.2444], ["N", 0.6667, 0.1667, 0.2444], ["N", 0.8333, 0.5, 0.2444], ["N", 0.0, 0.8333, 0.2444], ["N", 1.0, 0.3333, 0.2444], ["H", 0.3333, 1.0, 0.267], ["H", 0.1667, 0.1667, 0.267], ["H", 0.3333, 0.5, 0.267], ["H", 0.5, 0.8333, 0.267], ["H", 0.6667, 0.6667, 0.267], ["H", 0.6667, 0.1667, 0.267], ["H", 0.8333, 0.5, 0.267], ["H", 0.0, 0.8333, 0.267], ["H", 1.0, 0.3333, 0.267], ["Sc", 0.4502, 0.541, 0.7624], ["Zr", 0.3619, 0.1682, 0.753], ["O", 0.7108, 0.8651, 0.8339], ["N", 0.1568, 0.0214, 0.7681], ["O", 0.4881, 0.4941, 0.6662], ["O", 0.6819, 0.6696, 0.9119], ["O", 0.1972, 0.1584, 0.9053], ["O", 0.8426, 0.3846, 0.7623], ["O", 0.8279, 0.1693, 0.9581], ["O", 0.474, 0.3787, 0.7711], ["O", 0.0105, 0.9914, 0.96], ["Sc", 0.8436, 0.3272, 0.9329], ["O", 0.0235, 0.0378, 0.8493], ["Zr", 0.8309, 0.7365, 0.8074], ["O", 0.7532, 0.2007, 0.714], ["O", 0.1832, 0.3392, 0.9592], ["Zr", 0.3827, 0.8524, 0.8793], ["O", 0.852, 0.1689, 0.6631], ["O", 0.0304, 0.5405, 0.7121], ["O", 0.1746, 0.6514, 0.9086], ["O", 0.5766, 0.5526, 0.8604], ["O", 0.1649, 0.4308, 0.8517], ["Sc", 0.8403, 0.4312, 0.8055], ["O", 0.2352, 0.2364, 0.7278], ["O", 0.4982, 0.3184, 0.9121], ["Zr", 0.1705, 0.0626, 0.8149], ["O", 0.4606, 0.7136, 0.8563], ["Sc", 0.5078, 0.1543, 0.9345], ["Zr", 0.497, 0.0836, 0.813], ["N", 0.3434, 0.4964, 0.9095], ["Zr", 0.7309, 0.1656, 0.7611], ["Zr", 0.4102, 0.8854, 0.7531], ["Sc", 0.9874, 0.1415, 0.8823], ["O", 0.0613, 0.5105, 0.8035], ["O", 0.3913, 0.5211, 0.8115], ["Sc", 0.7143, 0.2068, 0.8621], ["O", 0.3784, 0.1716, 0.803], ["O", 0.8208, 0.9632, 0.9015], ["Sc", 0.1704, 0.0027, 0.9365], ["Zr", 0.0132, 0.6708, 0.9266], ["N", 0.5165, 0.1048, 0.7637], ["N", 0.6747, 0.8386, 0.9581], ["O", 0.5337, 0.9965, 0.853], ["O", 0.6421, 0.6875, 0.7873], ["O", 0.8168, 0.4889, 0.912], ["O", 0.131, 0.2102, 0.7988], ["Sc", 0.1776, 0.4937, 0.9344], ["O", 0.8836, 0.9197, 0.7842], ["O", 0.3625, 0.0051, 0.9051], ["O", 0.9567, 0.7683, 0.7145], ["O", 0.5507, 0.2518, 0.8493], ["Zr", 0.0846, 0.8281, 0.7477], ["O", 0.1669, 0.3412, 0.6653], ["Sc", 0.0452, 0.1485, 0.7519], ["O", 0.4618, 0.7309, 0.7659], ["Zr", 0.1783, 0.4027, 0.807], ["Zr", 0.6974, 0.8477, 0.7541], ["O", 0.6885, 0.3641, 0.6606], ["O", 0.0588, 0.8402, 0.8211], ["O", 0.6047, 0.6593, 0.7266], ["Zr", 0.162, 0.7323, 0.8084], ["O", 0.6776, 0.8355, 0.6659], ["O", 0.5282, 0.8315, 0.9057], ["O", 0.7094, 0.2209, 0.8097], ["Sc", 0.9898, 0.6587, 0.6835], ["O", 0.3406, 0.1597, 0.9592], ["Zr", 0.0517, 0.4757, 0.7509], ["O", 0.1845, 0.711, 0.7614], ["O", 0.1588, 0.8183, 0.6617], ["N", 0.2833, 0.9385, 0.7266], ["N", 0.6646, 0.9711, 0.7864], ["O", 0.5029, 0.4955, 0.9596], ["O", 0.2597, 0.0069, 0.8516], ["O", 0.9873, 0.6623, 0.8775], ["O", 0.8552, 0.004, 0.7274], ["O", 0.9449, 0.6735, 0.7819], ["Sc", 0.8519, 0.0565, 0.8135], ["O", 0.5873, 0.9267, 0.7269], ["Sc", 0.3281, 0.3263, 0.9335], ["Zr", 0.6655, 0.7753, 0.8742], ["O", 0.6804, 0.1719, 0.9079], ["Sc", 0.0584, 0.518, 0.8717], ["Sc", 0.3042, 0.9908, 0.6841], ["O", 0.3349, 0.6471, 0.9602], ["Sc", 0.6752, 0.9984, 0.9341], ["N", 0.5047, 0.039, 0.6676], ["Sc", 0.5017, 0.3885, 0.8184], ["Sc", 0.3147, 0.3033, 0.6881], ["Sc", 0.6613, 0.4912, 0.9356], ["Sc", 0.6605, 0.6593, 0.6854], ["O", 0.6698, 0.3296, 0.959], ["O", 0.9267, 0.209, 0.7799], ["O", 0.2308, 0.4684, 0.7644], ["Zr", 0.5212, 0.7877, 0.8105], ["O", 0.725, 0.5166, 0.8189], ["O", 0.9994, 0.5018, 0.6585], ["O", 0.8644, 0.1593, 0.8529], ["O", 0.0142, 0.8523, 0.9118], ["O", 0.8337, 0.7466, 0.855], ["O", 0.8572, 0.4172, 0.8528], ["Zr", 0.6107, 0.2218, 0.6905], ["Sc", 0.8409, 0.8409, 0.9367], ["Sc", 0.7735, 0.542, 0.8672], ["O", 0.3325, 0.3033, 0.8485], ["O", 0.2758, 0.1412, 0.6612], ["Sc", 0.4987, 0.6687, 0.9371], ["O", 0.0339, 0.3108, 0.7263], ["N", 0.3738, 0.8671, 0.8019], ["Sc", 0.0452, 0.8658, 0.8666], ["O", 0.004, 0.3563, 0.9046], ["O", 0.1487, 0.8229, 0.9575], ["O", 0.8399, 0.6628, 0.9578], ["O", 0.525, 0.0126, 0.959], ["O", 0.2199, 0.7155, 0.8508], ["Sc", 0.3723, 0.1801, 0.8762], ["Zr", 0.3685, 0.4945, 0.8655], ["Sc", 0.7326, 0.0134, 0.6949], ["O", 0.823, 0.6611, 0.6623], ["O", 0.0033, 0.5034, 0.9569], ["O", 0.4513, 0.2319, 0.7078], ["Sc", 0.9983, 0.3527, 0.6861]]}, "definitions": "The barrier for holes is the channel's valence edge less the insulator's, and that for electrons is the insulator's conduction edge less the channel's. By our own rule, the glass's valence edge passes over one filled level for every 20 anions, which in oxides usually puts it 0.2 to 0.7 eV under the highest, and with nitrogen can put it further. Its conduction edge passes over up to as many empty levels that are spread over fewer than ten atoms.", "run_times": ["r²SCAN and HSE06 on the channel's crystal (4 atoms): 11 s on 16 vCPUs (Intel Xeon).", "melt, quench and vibrations of the glass with PET-MAD, 6 runs (105 atoms): 2,000 to 2,181 s each on 4 vCPUs (AMD EPYC).", "r²SCAN relaxation of the glass in the DFT code, 6 runs (105 atoms): 146 to 685 s each on 16 vCPUs (AMD EPYC, Intel Xeon).", "levels of the glass in the DFT code, once with HSE06 and twice with dielectric-dependent PBE0, 6 runs (105 atoms): 254 to 1,085 s each on 16 vCPUs (AMD EPYC, Intel Xeon).", "melt and quench of the insulator on the channel with PET-MAD, 10 runs (289 atoms): 941 to 1,762 s each on 16 vCPUs (AMD EPYC, Intel Xeon).", "r²SCAN relaxation of the stack in the DFT code, 10 runs (379 atoms): 388 to 1,444 s each on 16 vCPUs (AMD EPYC, Intel Xeon)."]}